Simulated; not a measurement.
{"formula": "Y2Pt3AlSi4", "space_group": "P-4m2", "property": "plasma frequency and Fermi velocity", "method": {"name": "r²SCAN", "program": "The DFT code and BoltzTraP2 26.3.1", "known_error": "In our tests on 28 metals, its plasma frequencies missed the measured ones by 13% in the median and were mostly too high, most of all in the magnets Fe and FeSn, at 1.7 and 2.6 times the measured."}, "notes": ["BoltzTraP2 interpolated the bands from 288 irreducible k-points. The sums over the Fermi surface are at 300 K, without spin–orbit coupling. The plasma frequency is Drude's, unscreened. All electrons are taken to have one mean free path λ, which isn't calculated. Correlations that make electrons heavier are left out."], "values": {"plasma_frequency_eV": 4.54, "rms_fermi_velocity_1e5_m_per_s": 7.18, "resistivity_times_mean_free_path_1e-16_ohm_m2": 18.3, "lowest_plasma_frequency_eV": 2.9, "highest_plasma_frequency_eV": 5.17, "resistivity_times_mean_free_path_along_best_axis_1e-16_ohm_m2": 14.9, "resistivity_times_mean_free_path_along_worst_axis_1e-16_ohm_m2": 34.2}, "structure": {"cell": {"a": 4.05, "c": 10.463}, "sites": [["Y", "2g", 0, 0.5, 0.2494], ["Pt", "1a", 0, 0, 0], ["Pt", "2g", 0, 0.5, 0.6271], ["Al", "1b", 0.5, 0.5, 0], ["Si", "1c", 0.5, 0.5, 0.5], ["Si", "1d", 0, 0, 0.5], ["Si", "2g", 0, 0.5, 0.8548]], "relaxed_in": "r²SCAN", "starting_structure": "a calculated one from the Alexandria database"}, "ground_state": {"method": "r²SCAN", "program": "dft", "energy_above_hull_meV_per_atom": 9, "magnetic_order": "none"}, "notes_on_the_results": {"notes": ["The plasma frequency is 5.17 eV in the ab plane and 2.90 along c, with a root mean square of 4.54. On their own k-mesh, these sums have 0.26 states per eV and atom at the Fermi level.", "The resistivity times λ is 14.9 × 10⁻¹⁶ Ω m² in the ab plane and 34.2 along c, with a harmonic mean of 18.3."]}, "run_times": {"this_property": ["r²SCAN single point with band energies (10 atoms, 256 k-points, bands at 50 k-points): 20 s on 4 vCPUs (AMD EPYC).", "r²SCAN single point with band energies, 4 runs (10 atoms, 256 k-points): from 11 s (bands at 126 k-points) to 21 s (bands at 320 k-points) on 16 vCPUs (AMD EPYC), summing to 64 s.", "BoltzTraP2, band interpolation and Boltzmann transport, 3 runs (10 atoms, 5 bands): from 5 s (50 irreducible k-points) to 6 s (288 irreducible k-points) on 4 vCPUs (AMD EPYC), summing to 17 s.", "Together these used 20 vCPU-minutes."]}}